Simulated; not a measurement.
{"formula": "Y3IrO6", "space_group": "R-3", "property": "dielectric response", "method": {"name": "r²SCAN perturbation theory, at 0 K", "program": "dft", "known_error": "In our tests against measurements, in r²SCAN, electronic permittivities under 5, in transition metals' compounds, were typically 10% off (4 crystals), and static ones under 20 were 4% off (85, mostly measured at room temperature)."}, "notes": ["The indices and the reflectance, at normal incidence, hold well below the gap and above the vibrations, and the polarisability is by Clausius and Mossotti's relation. A single permittivity is a mean over directions, and the single index and the reflectance follow from the mean electronic permittivity. The principal indices are listed lowest first, and the birefringence is their spread.", "Tensors have x along a and y in the plane of a and b, and a Born tensor is that of the atom at its site's listed position, with a row for each direction of the field. An element's sites are numbered in the structure's order.", "The listed frequencies are harmonic, at Γ and transverse, with each degenerate set given once. Stability away from Γ wasn't calculated.", "The values leave out spin–orbit coupling.", "The remaining notes are on the crystal's structure and ground state.", "In our tests on compounds of Rh, Ir, Pd, Pt or Au with oxygen or a halogen, the gap in r²SCAN was typically 30 to 50% narrower than HSE06's, which may itself be too wide.", "With spin–orbit coupling a gap in r²SCAN is usually too narrow, so it needn't be nearer the real one than the gap without."], "caution": "Some of these results are doubtful; see the notes after them.", "structure": {"cell": {"a": 9.669, "c": 9.996}, "sites": [["Y", "18f", 0.0464, 0.267, 0.1865], ["Ir", "3a", 0, 0, 0], ["Ir", "3b", 0, 0, 0.5], ["O", "18f", 0.0305, 0.197, 0.8939], ["O", "18f", 0.0366, 0.2094, 0.4017]], "relaxed_in": "r²SCAN", "starting_structure": "a calculated one from the Alexandria database"}, "values": {"static_permittivity": 13.3, "electronic_permittivity": 4.65, "ionic_permittivity": 8.66, "refractive_index": 2.16, "principal_refractive_indices": [2.095, 2.185, 2.185], "birefringence": 0.09, "reflectance_below_the_gap": 0.134, "electronic_polarisability_Å3_per_formula_unit": 17.7, "static_permittivity_tensor": [[13.2, 0, 0], [0, 13.2, 0], [0, 0, 13.6]], "electronic_permittivity_tensor": [[4.77, 0, 0], [0, 4.77, 0], [0, 0, 4.39]], "born_charges_e": [{"site": "Y", "mean": 3.94, "tensor": [[3.88, -0.11, -0.16], [-0.14, 4.06, 0.15], [-0.41, 0.22, 3.87]]}, {"site": "Ir1", "mean": 1.14, "tensor": [[1.4, 0.05, 0], [-0.05, 1.4, 0], [0, 0, 0.63]]}, {"site": "Ir2", "mean": 2.19, "tensor": [[2.9, 0.08, 0], [-0.08, 2.9, 0], [0, 0, 0.77]]}, {"site": "O1", "mean": -2.21, "tensor": [[-2.08, 0.31, -0.29], [0.32, -2.85, 0.53], [-0.37, 0.73, -1.71]]}, {"site": "O2", "mean": -2.28, "tensor": [[-1.95, 0.2, -0.17], [0.27, -2.48, 0.58], [-0.01, 0.51, -2.4]]}], "infrared_active_frequencies_cm-1": [104, 107, 136, 141, 153, 186, 232, 237, 298, 313, 347, 358, 411, 414, 453, 466, 494, 495, 540, 568], "permittivity_that_each_adds": [0.48, 0.08, 0.01, 0.0, 1.09, 2.22, 0.14, 0.0, 0.45, 0.12, 0.18, 0.44, 1.64, 0.46, 0.17, 0.04, 0.1, 0.61, 0.27, 0.18], "other_optical_frequencies_cm-1": [119, 150, 161, 185, 232, 236, 264, 286, 354, 356, 379, 403, 415, 475, 566, 609, 624, 639], "highest_polar_longitudinal_frequency_cm-1": 647}, "ground_state": {"method": "r²SCAN", "program": "dft", "energy_above_hull_meV_per_atom": 78, "magnetic_order": "none"}, "notes_on_the_results": {"notes": ["The k-mesh may be coarse for the vibrations. It wasn't refined further, since a small error in their forces would change the static permittivity by under 4%.", "Of the 8.66 that the ions add to the mean permittivity, 2.22 comes from the vibration at 186 cm⁻¹ (kinetic energy 48% Ir and 46% Y), 1.64 from that at 411 cm⁻¹ (87% O) and 1.09 from that at 153 cm⁻¹ (57% Ir and 39% Y). The lowest vibration that adds 0.1 or more is at 104 cm⁻¹ (69% Ir, 17% Y and 14% O), and adds 0.48. The polar vibrations' mean frequency, weighted by what each adds and taken over inverse squares, is 212 cm⁻¹.", "The lowest optical vibration's kinetic energy is 69% Ir, 17% Y and 14% O, and the highest one's 100% O.", "The structure's symmetry forbids piezoelectricity."]}, "run_times": {"this_property": ["r²SCAN DFPT Γ-point phonons, permittivity and Born charges with their ground state (20 atoms, 54 k-points, further k-points of its own for the field's response): 2.7 min on 4 vCPUs (Intel Xeon 6975P-C)."]}}